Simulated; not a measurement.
{"fragment": "CH3CH(CH3)CH(CH3)CH3", "formula": "C6H14", "face": "RuAl(100)", "about": "Part of a network of reactions for the thermal atomic layer deposition of RuAl on itself. The slab was cut from the crystal at rev-vdW-DF2's lattice (a = 2.993 Å), and is 8.8 Å thick, with its lowest 57% of atoms held and Al outermost. In rev-vdW-DF2 it had the lowest surface energy of 8 endings of 5 low-index faces that aren't polar, each in its smallest cell, at chemical potentials midway between those of the film's equilibria with its two neighbouring solids. In rev-vdW-DF2's tests of this slab with Cl, CO and an adatom, a finer k-mesh than the energies' moved an energy of adsorption by up to 0.02 eV (0.9%), a wider cell (where the site was the same) by 0.02 eV (0.9%), and more held layers by 0.02 eV (1.2%), where the percentages are of those energies' mean size.", "method": "Plane-wave PAW DFT. rev-vdW-DF2 made the structures and vibrations, from starts that learned potentials proposed, and r²SCAN+rVV10, optB88-vdW and RPBE are single points on those structures. optB88-vdW is close kin to rev-vdW-DF2, so their agreement shows little, and RPBE has no dispersion, so it binds large fragments too weakly. A star marks what is adsorbed. Each fragment is alone in its cell on a clean face, where a film that grows is crowded and rough. Energies are electronic, with no zero-point energy unless they say so. The slab is Al48Ru36, with its lowest 48 atoms held, in a cell of 1.07 nm² by 27.5 Å, with a dipole correction. Its k-mesh is 2×2 shifted for structures and 3×3 for energies, which are extrapolated from a Gaussian smearing of 0.2 eV. Each energy had a search for lower electronic states. rev-vdW-DF2's also tested for a magnet, and the other methods have spin only where it found one. Free molecules and solids were relaxed in rev-vdW-DF2 too, in cells and meshes of their own, and each method has one cutoff for them and the slab. Atoms count as bonded within 1.22 times the sum of their covalent radii plus 0.1 Å, and hollows of different stacking aren't told apart. Wavenumbers are with the slab held still, so by the reduced mass the stretch of a bond to one of its atoms is too low, by up to about half where that atom is much the lighter.", "search": "The learned potential PET-MAD relaxed 112 starts, which were made by docking it at random sites. It then tried 96 changes to the lowest. Another learned potential relaxed 144 more starts. DFT relaxed 5 of the proposed structures.", "known_errors": ["Against 9 binding energies of H, O and small molecules on Ru, Rh and Ir, derived from measurements, the mean absolute error was 0.33 eV (29% of the mean size) in rev-vdW-DF2, 0.49 (43%) in r²SCAN+rVV10, 0.33 (29%) in optB88-vdW and 0.29 (25%) in RPBE. In rev-vdW-DF2, all of them were too strong. RPBE's error is mostly that of NH₃ and two alkanes, which it binds too weakly or not at all. In rev-vdW-DF2, 7 differences between them of over 0.2 eV (0.61 on average) were 25% off, and 100% had the right sign. So rev-vdW-DF2 missed our pass mark (0.2 eV and 25%, with differences under 50% off and 85% right in sign). Trends between faces are barely tested. No measured case had a halogen, a precursor or a large ligand, or was on Mo or a compound.", "A random 75 early fragments were searched again, about three times as hard and from another seed. In rev-vdW-DF2 that found a state over 0.1 eV lower (3% of a mean formation energy) in 6 of them, by at most 0.8 eV. The larger ones among them had had about 50 to 65 starts on PET-MAD, where later ones have 112."], "adsorption_energy_eV": {"reaction": "CH3CH(CH3)CH(CH3)CH3(g) → CH3CH(CH3)CH(CH3)CH3*", "rev-vdW-DF2": -0.5, "r²SCAN+rVV10": -0.51, "optB88-vdW": -0.61, "RPBE": 0.19, "range": "0.80 eV, 177% of their mean size (0.11 eV without RPBE)", "signs": "differ, but only by RPBE's"}, "formation_energy_eV": {"reaction": "6 CH4(g) → CH3CH(CH3)CH(CH3)CH3* + 5 H2(g)", "rev-vdW-DF2": 2.67, "r²SCAN+rVV10": 3.08, "optB88-vdW": 2.56, "RPBE": 4.26, "range": "1.70 eV, 54% of their mean size (0.52 eV without RPBE)", "signs": "agree"}, "desorption": {"about": "Whole, by detailed balance with an ideal gas, assuming that every collision sticks with no barrier, on 15 sites a nm². It may react sooner. The adsorbate's atoms vibrate harmonically on a rigid slab, with imaginary modes and those under 50 cm⁻¹ raised to that, which understates the entropy of what is loosely bound.", "°C": [200, 300, 400], "rev-vdW-DF2_zero_point_change_on_adsorbing_eV": -0.02, "free_energy_of_adsorption_at_10_Pa_eV": {"rev-vdW-DF2": [0.65, 0.88, 1.11], "r²SCAN+rVV10": [0.64, 0.87, 1.1], "optB88-vdW": [0.54, 0.77, 1.0]}, "log10_rate_constant_per_s": {"rev-vdW-DF2": [10.9, 11.6, 12.2], "r²SCAN+rVV10": [10.7, 11.5, 12.1], "optB88-vdW": [9.7, 10.7, 11.4], "range": [1.2, 0.9, 0.8]}, "unbound_at_this_structure_or_too_weakly_bound_for_a_rate_in": ["RPBE"]}, "in_rev-vdW-DF2": {"bonded": "no bond to the slab", "bonds_to_the_slab_Å": "none, and the nearest contact is 2.35 Å", "own_bonds_Å": {"C1–C5": 1.53, "C5–C7": 1.53, "C5–C11": 1.54, "C11–C13": 1.53, "C11–C17": 1.53}, "bader_charge_e": -0.11, "bader_charges_e": {"C1": 0.02, "C5": 0.07, "C7": 0.02, "C11": 0.07, "C13": 0.01, "C17": 0.01}, "work_function_eV": {"clean": 3.36, "with_it": 3.11}, "largest_move_of_a_slab_atom_Å": 0.01, "wavenumbers_cm-1": "31 33 39 49 61 64 82 197 201 216 231 309 351 384 405 420 490 737 860 887 897 927 934 946 961 1056 1136 1141 1150 1171 1238 1255 1296 1301 1340 1345 1360 1366 1421 1426 1429 1441 1445 1448 1449 1469 2704 2875 2899 2907 2918 2923 2973 2979 2979 2985 3004 3007 3019 3021", "poses_and_their_eV_above_it_on_the_structures_mesh": [["no bond to the slab", 0.0], ["no bond to the slab", 0.05]], "structure_Å": "C1 0.00 0.00 3.97; H2 -0.94 -0.14 4.51; H3 -0.22 -0.13 2.89; H4 0.68 -0.80 4.27; C5 0.57 1.40 4.22; H6 0.85 1.47 5.30; C7 -0.50 2.45 3.94; H8 -0.19 3.47 4.21; H9 -0.76 2.45 2.86; H10 -1.43 2.22 4.49; C11 1.87 1.65 3.42; H12 1.57 1.59 2.34; C13 2.44 3.05 3.65; H14 2.66 3.21 4.72; H15 1.76 3.85 3.32; H16 3.39 3.17 3.10; C17 2.94 0.59 3.66; H18 3.21 0.55 4.73; H19 3.86 0.84 3.11; H20 2.63 -0.41 3.34"}, "run_times": ["a search for a fragment's poses with the learned potential PET-MAD (104 atoms): 633 s on 16 vCPUs (AMD EPYC).", "relaxations with a learned potential, and not DFT (104 atoms): 31 s on one shared H100.", "rev-vdW-DF2 relaxation of a slab, 6 runs (84 to 104 atoms): 28 to 217 s each on 16 vCPUs (AMD EPYC).", "rev-vdW-DF2 single point on a slab, with a search for lower electronic states, 3 runs (84 to 104 atoms): 16 to 302 s each on 16 vCPUs (AMD EPYC).", "r²SCAN+rVV10 single point on a slab, with a search for lower electronic states, 2 runs (84 to 104 atoms): 105 to 195 s each on 16 vCPUs (AMD EPYC).", "optB88-vdW single point on a slab, with a search for lower electronic states, 2 runs (84 to 104 atoms): 30 to 64 s each on 16 vCPUs (AMD EPYC).", "RPBE single point on a slab, with a search for lower electronic states, 2 runs (84 to 104 atoms): 25 to 49 s each on 16 vCPUs (AMD EPYC).", "rev-vdW-DF2 force constants of an adsorbate by finite differences in the DFT code, 4 runs (104 atoms): 588 to 614 s each on 16 vCPUs (AMD EPYC)."]}